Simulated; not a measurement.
{"formula": "ZnWO4", "space_group": "C2/c", "property": "vacancy", "of": {"defect": "O vacancy", "site": ["O", "8f", 0.2251, 0.4551, 0.2557], "charge": 0}, "method": {"name": "r²SCAN+rVV10 supercell, relaxed in a fixed cell", "program": "dft", "known_error": "In 25 pure metals the vacancy's energy was 0.3 eV from the measured one on average and up to 1.1 eV off, and O's in twelve oxides 0.8 eV and up to 1.9; no alloy or metallic compound was checked, and of magnetic compounds only two oxides, whose O vacancies were 0.3 and 0.9 eV too high."}, "notes": ["It is in a supercell of 84 atoms that repeats every 10.0 Å.", "In the compound the chemical potential of O is at most its element's, and wherever it is lower, the vacancy costs less by as much.", "Only the neutral defect was calculated, though in a crystal with a gap a charged one may cost less.", "An element's sites are numbered in the order in which the structure lists them.", "The values leave out spin–orbit coupling.", "The remaining notes are on the crystal's structure and ground state.", "In a wide-gap oxide of Ti, V, Nb, Ta, Mo or W, the gap in r²SCAN+rVV10 is typically 0 to 15% below the measured edge of absorption, by our tests."], "caution": "The crystal's structure or ground state is in some doubt; see the notes after the results.", "structure": {"cell": {"a": 6.424, "b": 12.383, "c": 4.757, "beta": 131.7}, "sites": [["Zn", "4e", 0, 0.119, 0.25], ["W", "4e", 0, 0.5914, 0.25], ["O", "8f", 0.2251, 0.4551, 0.2557], ["O", "8f", 0.2282, 0.3222, 0.7672]], "relaxed_in": "r²SCAN+rVV10", "starting_structure": "a calculated one from the Alexandria database"}, "values": {"formation_energy_with_its_atom_put_in_its_element_eV": 5.12, "the_same_with_no_atom_moved_eV": 5.46, "element_as": "O₂ molecules", "change_of_net_moment_muB": 0.0}, "ground_state": {"method": "r²SCAN+rVV10", "program": "dft", "energy_above_hull_meV_per_atom": 67, "magnetic_order": "none"}, "notes_on_the_results": {"notes": ["Of the sites that DFT relaxed, the cheapest is O1.", "Relaxing moves the nearest atoms: 2 W by 0.02 Å outwards on average; 1 Zn by 0.61 Å inwards. The distances that shorten by 0.4 Å or more, to under 3.6 Å, are 1 W–Zn from 3.57 to 2.99 Å, 1 O–Zn from 3.82 to 3.28 Å, 1 O–Zn from 3.96 to 3.36 Å and 1 O–Zn from 4.06 to 3.57 Å.", "The crystal's gap in r²SCAN+rVV10 is 3.52 eV, and the vacancy leaves 2.0 electrons in it, about 1.4 eV above the valence band.", "A learned potential (PET-OMat) gave DFT its first guesses, and found no other low minimum by pushing the atoms around this vacancy. DFT also started from the undistorted crystal, and that gave the form that counts. Also relaxed: O1 from its first guess, 0.09 eV higher (its largest move is Zn's 0.84 Å, its shortest new contact is O–Zn at 2.10 Å and its highest filled level lies about 2.1 eV above the valence band); O2, 0.39 eV higher (its largest move is Zn's 0.42 Å, its shortest new contact is W–Zn at 2.75 Å and its highest filled level lies about 1.2 eV above the valence band).", "The remaining notes are on the crystal's structure and ground state.", "The crystal lies 67 meV per atom above another structure of this formula, a measured one (COD 1520641) in space group P2/c."]}, "run_times": {"this_property": ["The learned potential PET-OMat, relaxations of a supercell with a vacancy (83 atoms, 2 defect positions): 2.7 min on 16 vCPUs (Intel Xeon).", "r²SCAN+rVV10 relaxation in a fixed cell, 6 runs (9 k-points): from 43 s (84 atoms, 5 steps) to 2.9 min (83 atoms, 17 steps) on 16 vCPUs (Intel Xeon), summing to 11 min.", "r²SCAN+rVV10 single point, 14 runs (83 atoms): from 28 s to 1.7 min (both of those: 9 k-points, spin-polarised) on 16 vCPUs, summing to 14 min.", "r²SCAN+rVV10 single point, 2 runs (12 atoms): 13 s (63 k-points) and 23 s (126 k-points) on 4 vCPUs (Intel Xeon).", "Together these used 7.4 vCPU-hours.", "Its runs, timed or not, include those on the perfect crystal, but not any shared ones behind its element's energy."]}}